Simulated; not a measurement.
{"formula": "NaNpO2(OH)2", "space_group": "P2_12_12_1", "property": "refractive index and optical absorption", "method": {"name": "r²SCAN by independent particles, moved to HSE06's gap, without excitons, local fields, phonons or spin–orbit coupling", "program": "dft", "known_error": "We have no test on magnets, and in our tests on 54 other crystals with direct gaps over 1.2 eV, it missed the refractive index measured below the gap by 3% on average."}, "notes": ["Spin–orbit coupling, which is left out, splits a partly filled f shell, and may change the gap and this spectrum markedly.", "The onsets share the error of HSE06's gap. We have no test on such magnets, and in our tests on four magnetic dioxides of actinides HSE06 missed the measured gap by 0.3 eV on average.", "Coordinates of k are in the reciprocal axes of the conventional cell.", "The remaining notes are on the crystal's structure and ground state.", "A partly filled 5f shell has several states in r²SCAN, and a calculation can end in one that is up to 0.1 eV per atom above the lowest, with another gap and another ranking of the magnetic orders.", "The ground state's moments on neptunium are the spins alone, without the orbital moments that spin–orbit coupling brings. The real moments on neptunium, and their order, may be quite different, or they may vanish.", "r²SCAN puts the filled 5f levels of neptunium too high and the empty ones too low, so the real gap may be much wider than r²SCAN's, as it was by 1.5 to 2 eV in our tests of three dioxides.", "With spin–orbit coupling a gap in r²SCAN is usually too narrow, so it needn't be nearer the real one than the gap without.", "r²SCAN can choose the wrong magnetic order, or give one to a crystal that really has none."], "caution": "The crystal's structure or ground state is in some doubt; see the notes after the results.", "structure": {"cell": {"a": 6.079, "b": 7.58, "c": 7.794}, "sites": [["Na", "4a", 0.0422, 0.0616, 0.1747], ["Np", "4a", 0.0282, 0.2355, 0.6816], ["O", "4a", 0.0488, 0.9321, 0.5871], ["O", "4a", 0.1133, 0.5372, 0.6032], ["O", "4a", 0.1925, 0.798, 0.278], ["O", "4a", 0.26, 0.7706, 0.904], ["H", "4a", 0.1135, 0.8883, 0.481], ["H", "4a", 0.2566, 0.5583, 0.5516]], "relaxed_in": "r²SCAN", "starting_structure": "a measured one from the Crystallography Open Database"}, "values": {"refractive_index_at_long_wavelengths": 1.79, "electronic_permittivity": 3.22, "refractive_index_at_589_nm": 1.82, "refractive_index_at_589_nm_by_polarisation": {"along a": 1.96, "along b": 1.74, "along c": 1.76}, "birefringence_at_long_wavelengths": 0.215, "birefringence_at_589_nm": 0.219, "abbe_number": 40, "onset_of_direct_absorption_at_1_per_μm_eV": 3.97, "onset_above_band_gap_eV": 0.04, "onset_of_direct_absorption_at_10_per_μm_eV": 4.03, "direct_absorption_at_589_nm_per_μm": 0, "efficiency_of_an_ideal_solar_cell_0.5_μm_thick_by_direct_absorption_percent": 0.0}, "ground_state": {"method": "r²SCAN", "program": "dft", "energy_above_hull_meV_per_atom": 0, "magnetic_order": "ferromagnetic", "kind_of_order_is_decided_in_this_method": false}, "notes_on_the_results": {"notes": ["Every transition is moved up by 2.15 eV, which makes the least direct gap 3.97 eV, as in HSE06. The band gap in HSE06 is 3.93 eV, and without phonons nothing is absorbed between the two.", "The transition across r²SCAN's least direct gap, at a point near k = (0, 0.36, 0), is weak: its Kane energy 2|p|²/m is 0.02 eV, as a mean over polarisations (0.01 along a, 0.06 along b and 0.00 along c). Several states lie at each end, and the Kane energy is summed over those at one end. No transition at that point up to 3.0 eV higher has a mean Kane energy of 1 eV. But absorption is strong just above that gap, so the transition across the least direct gap doesn't describe the edge.", "The polarisations' onsets lie close together: their spread, from where one reaches 1 per μm to where all do, is 0.03 eV.", "Up to 11 eV, the mean ε₂, smoothed, has peaks of 0.54 at 4.1 eV and 3.9 at 10.3 eV.", "The shift exceeds the gap that it corrects, so the strength of the absorption near the edge is uncertain. Where that absorption is strong, the index is uncertain too, even at long wavelengths. In a magnet one shift for all transitions is crude, and those within an ion's own shell, which colour many such crystals, are missing. With Np, spin–orbit coupling could lower the edge by anything from almost nothing to about 1.2 eV, depending on which states form it. If p, d or f levels of Np form a band edge, spin–orbit coupling mixes them, which can brighten a weak or forbidden transition, though not one that parity forbids. r²SCAN misplaces the f levels of Np, so the transitions from or to them are unreliable.", "The remaining notes are on the crystal's structure and ground state.", "The magnetic order is undecided, since the lowest states are too close to rank with confidence.", "The gap depends on the order: in r²SCAN and on the same k-points, another state, with opposed spins and no net moment, has a gap that is 0.13 eV wider."]}, "run_times": {"this_property": ["HSE06 single point with band energies, 2 runs (32 atoms, 36 k-points, bands at 7 k-points, spin-polarised): 19 to 20 min each on 16 vCPUs (AMD EPYC).", "PBEsol+U single point, 2 runs (32 atoms, 8 k-points, spin-polarised): 23 to 54 s each on 4 vCPUs (AMD EPYC).", "PBEsol+U search for the lowest filling of the orbitals (32 atoms, 8 k-points, spin-polarised, light settings): 1.9 min on 4 vCPUs (AMD EPYC).", "r²SCAN single point with independent-particle optics, 2 runs (32 atoms, 120 k-points, spin-polarised): 2.8 min (1 k-point for the optics, 91 empty bands) and 19 min (132 empty bands) on 16 vCPUs (AMD EPYC).", "Together these used 16 vCPU-hours."]}}